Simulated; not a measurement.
{"title": "SbH₃(g) → SbH₂* + H*, at the two atoms of one dimer (bare Si and bare Si) on Si(001)-2×1", "sort": "dissociative adsorption", "process": "epitaxy on Si from the vapour, or its doping, pretreatment or contamination", "equation": "SbH₃(g) → SbH₂* + H*", "surface": "Si(001)-2×1: rows of dimers, eight to a cell. It is clean. The site is the two atoms of one dimer (Si and Si), which are bare. In the equation, * marks a group on the surface.", "molecules": ["stibine"], "series": [{"series": "dissociative adsorption, as the reaction changes (crystal: Si; face: (001)-2×1; cover of the other sites: none; at the two atoms of one dimer (bare Si and bare Si))", "what_changes": "the reaction", "here": "SbH₃(g) → SbH₂* + H*"}, {"series": "dissociative adsorption, as the crystal changes (reaction: SbH₃(g) → SbH₂* + H*; face: (001)-2×1; cover of the other sites: none; site: the two atoms of one dimer)", "what_changes": "the crystal", "here": "Si, at the two atoms of one dimer (bare Si and bare Si)"}, {"series": "dissociative adsorption, as the face changes (reaction: SbH₃(g) → SbH₂* + H*; crystal: Si; cover of the other sites: none)", "what_changes": "the face", "here": "(001)-2×1, at the two atoms of one dimer (bare Si and bare Si)"}, {"series": "dissociative adsorption, as the cover of the other sites changes (reaction: SbH₃(g) → SbH₂* + H*; crystal: Si; face: (001)-2×1; at the two atoms of one dimer (bare Si and bare Si))", "what_changes": "the cover of the other sites", "here": "none"}, {"series": "dissociative adsorption, as the site changes (reaction: SbH₃(g) → SbH₂* + H*; crystal: Si; face: (001)-2×1; cover of the other sites: none)", "what_changes": "the site", "here": "at the two atoms of one dimer (bare Si and bare Si)"}, {"series": "dissociative adsorption, as the site's atoms change (reaction: SbH₃(g) → SbH₂* + H*; crystal: Si; face: (001)-2×1; cover of the other sites: none; site: the two atoms of one dimer)", "what_changes": "the site's atoms", "here": "at the two atoms of one dimer (bare Si and bare Si)"}], "method": {"slab": "The slab has 7 atomic layers, and was built at the bulk's r²SCAN+rVV10 lattice constants. Its lowest two layers are held, as is the underside's ending of H. The top's reconstruction and cover were chosen, and weren't tested against others. For this record DFT relaxed all but the 64 held atoms of the slab's 144 (Si₁₁₂H₃₂), in a periodic cell of 15.37 by 15.37 Å at 90° (2.36 nm²) that is 25 Å high.", "dft": "Plane-wave PAW DFT in our DFT code, with a cutoff of 510 eV (around which the plane waves fade out), the single k-point (0.25, 0.25), Gaussian smearing of 0.02 eV and a dipole correction. Each gas is one molecule in a box, at the same cutoff. Structures were converged on r²SCAN+rVV10's own forces, to 0.03 eV/Å unless a doubt says otherwise, by our optimiser, in which a learned potential only chooses the next point. Each energy is then a single point with a search for lower electronic states, magnetic ones included. The values in HSE06-D3(BJ), rev-vdW-DF2 and RPBE are such single points on r²SCAN+rVV10's structures, and not those methods' own minima or saddles. RPBE has no dispersion term, so can put a state that dispersion binds, as it does a large adsorbed molecule, far too high.", "search": "Paths were searched with the potential PET-MAD (PET-MAD-S 1.6, learned from r²SCAN without spin), with D3(BJ) added. From 2 choices of reacting atoms it relaxed 180 poses with the bonds half made, tried to climb from 24 of them to saddles, and drove the bonds from 36 other starts, and found 12 paths, repeats included. Some of those tries were on this slab with its other bare atoms of group IV capped by H, since the potential can let them catch the fragments. A saddle from there was only a first guess on the bare slab. 3 of the lowest paths were then tried in DFT. The record gives one that runs downhill from the gas if there is one, and otherwise the lowest, preferring those without side reactions. Each saddle has a negative curvature in DFT, and was followed down on both sides. A lower path, or another reaction altogether, may exist. Any barrier between the gas and the path's start wasn't searched for in DFT.", "zero_point_terms": "They are harmonic, from the vibrations of 10 atoms at and around the reacting bonds, with all the others held. Each is for r²SCAN+rVV10's own states, and needn't suit a method whose value is between others.", "warnings": "The optimiser's points go through the program's interface for dynamics, which can warn of a trajectory's energy whenever the search jumps to an unrelated structure. A real change of electronic state at a given structure shows against its single point, and is then listed as a doubt."}, "known_errors": ["This sort of step missed our check against measurements. Against 3 measured activation energies of hydrides' and HCl's sticking on Si(001) and Ge(001), with zero-point terms added and the lowest of our mechanisms for each, r²SCAN+rVV10 was off by 0.33 eV on average (98% of their mean size), and too low in each. On the same structures the error was 0.26 eV (77%) in HSE06-D3(BJ), 0.21 eV (62%) in rev-vdW-DF2, 0.19 eV (57%) in RPBE. An apparent activation energy of sticking is only a rough measure of the saddle's energy from the gas.", "In 94 random steps of this kind, a second search with two to four times the tries found a path more than 0.1 eV lower, or one with no barrier, in 6, where barriers averaged 1.0 eV. Six slower ones hadn't ended, and neither search can find a mechanism that wasn't among its routes.", "On our structures, mostly of non-metals, VASP's single points repeated 133 of r²SCAN+rVV10's barriers to 0.008 eV on average (1% of their mean size), and 159 reaction energies to 0.012 eV (1%). A finer k-mesh moved such values by under 0.01 eV on average (under 1%), and by 0.17 eV at most.", "Energies are electronic ones, extrapolated to no smearing, with no zero-point, thermal or entropy terms and no spin–orbit coupling. They hold for this slab and coverage, and the slab's size wasn't varied for this case."], "doubts": ["Some of these results are doubtful; see the notes after them."], "reacting_bonds": {"site_and_mechanism": "SbH₂ goes to a surface Si atom and H to the other", "bonds_to_form": ["Sb145–Si12", "H146–Si11"], "bonds_to_break": ["Sb145–H146"]}, "outcome": "One saddle was found on the path.", "values": [{"quantity": "barrier", "definition": "The energy of the saddle less that of the path's start.", "eV": {"r²SCAN+rVV10": 0.51, "HSE06-D3(BJ)": 0.59, "rev-vdW-DF2": 0.49, "RPBE": 0.46}, "agreement": "The slab's 3 methods with dispersion span 0.10 eV, or 20% of r²SCAN+rVV10's value.", "zero_point_term_to_add_eV": {"r²SCAN+rVV10": -0.06}}, {"quantity": "saddle's energy from the gas", "definition": "The energy of the saddle less that of the reactants apart. It's negative where the saddle lies below the gas's level.", "eV": {"r²SCAN+rVV10": -0.45, "HSE06-D3(BJ)": -0.62, "rev-vdW-DF2": -0.32, "RPBE": 0.1}, "agreement": "The slab's 3 methods with dispersion agree on the sign, and span 0.30 eV, or 67% of r²SCAN+rVV10's value. RPBE, without dispersion, has the opposite sign to r²SCAN+rVV10.", "zero_point_term_to_add_eV": {"r²SCAN+rVV10": 0.0}}, {"quantity": "reverse barrier", "definition": "The energy of the saddle less that of the path's end.", "eV": {"r²SCAN+rVV10": 2.23, "HSE06-D3(BJ)": 2.19, "rev-vdW-DF2": 2.11, "RPBE": 2.07}, "agreement": "The slab's 3 methods with dispersion span 0.12 eV, or 5% of r²SCAN+rVV10's value.", "zero_point_term_to_add_eV": {"r²SCAN+rVV10": -0.09}}, {"quantity": "adsorption energy", "definition": "The energy of the path's start less that of the reactants apart. It's negative where the gas binds. In that state Si12–Sb145 formed already, though none of the step's bonds has parted. Only places near the reacting sites were searched.", "eV": {"r²SCAN+rVV10": -0.96, "HSE06-D3(BJ)": -1.21, "rev-vdW-DF2": -0.81, "RPBE": -0.36}, "agreement": "The slab's 3 methods with dispersion agree on the sign, and span 0.40 eV, or 42% of r²SCAN+rVV10's value. RPBE, without dispersion, has the same sign as r²SCAN+rVV10.", "zero_point_term_to_add_eV": {"r²SCAN+rVV10": 0.05}}, {"quantity": "reaction energy", "definition": "The energy of the path's end less that of the reactants apart. It's negative where the step releases energy. The product is the minimum in which this path ends, and may not be the lowest.", "eV": {"r²SCAN+rVV10": -2.68, "HSE06-D3(BJ)": -2.8, "rev-vdW-DF2": -2.43, "RPBE": -1.98}, "agreement": "The slab's 3 methods with dispersion agree on the sign, and span 0.37 eV, or 14% of r²SCAN+rVV10's value. RPBE, without dispersion, has the same sign as r²SCAN+rVV10.", "zero_point_term_to_add_eV": {"r²SCAN+rVV10": 0.08}}], "rate_constants": {"about": "log₁₀ of rates in s⁻¹ over one saddle at one site, by harmonic transition-state theory. Each takes its method's energies, and r²SCAN+rVV10's quantum vibrations of the atoms that the zero-point terms cover, with those under 50 cm⁻¹ raised to that. The spread is that of the methods with dispersion. It isn't the whole error, since tunnelling, other paths, anharmonic motion and the other atoms' entropy are left out. None is given where a barrier is too low for the theory, or from a molecule that the method binds by under 3kT. They haven't been checked against measurements, and aren't rates of growth or etching.", "tables": [{"of": "From the gas over the saddle. It's for a free site and an ideal gas at 1 Torr, and holds while adsorbed molecules mostly desorb again. None is given where they would mostly fill the site.", "rates": [{"celsius": 400, "log10_per_second": {"r²SCAN+rVV10": null, "HSE06-D3(BJ)": null, "rev-vdW-DF2": 4.3, "RPBE": 1.1}}, {"celsius": 600, "log10_per_second": {"r²SCAN+rVV10": null, "HSE06-D3(BJ)": null, "rev-vdW-DF2": 3.9, "RPBE": 1.5}}, {"celsius": 800, "log10_per_second": {"r²SCAN+rVV10": 4.3, "HSE06-D3(BJ)": null, "rev-vdW-DF2": 3.7, "RPBE": 1.7}}, {"celsius": 1000, "log10_per_second": {"r²SCAN+rVV10": 4.1, "HSE06-D3(BJ)": null, "rev-vdW-DF2": 3.6, "RPBE": 1.9}}]}, {"of": "From the path's start over the saddle. The molecule can desorb instead, so this doesn't rank gases by how readily they react.", "rates": [{"celsius": 400, "log10_per_second": {"r²SCAN+rVV10": 9.1, "HSE06-D3(BJ)": 8.5, "rev-vdW-DF2": 9.2, "RPBE": 9.4}, "spread_in_decades": 0.7}, {"celsius": 600, "log10_per_second": {"r²SCAN+rVV10": 9.9, "HSE06-D3(BJ)": 9.4, "rev-vdW-DF2": 10.0, "RPBE": 10.2}, "spread_in_decades": 0.6}, {"celsius": 800, "log10_per_second": {"r²SCAN+rVV10": 10.4, "HSE06-D3(BJ)": 10.0, "rev-vdW-DF2": 10.5, "RPBE": 10.6}, "spread_in_decades": 0.5}, {"celsius": 1000, "log10_per_second": {"r²SCAN+rVV10": 10.8, "HSE06-D3(BJ)": 10.4, "rev-vdW-DF2": 10.8, "RPBE": null}, "spread_in_decades": 0.4}]}, {"of": "Backwards from the path's end over the saddle.", "rates": [{"celsius": 400, "log10_per_second": {"r²SCAN+rVV10": -3.0, "HSE06-D3(BJ)": -2.7, "rev-vdW-DF2": -2.1, "RPBE": -1.9}, "spread_in_decades": 0.9}, {"celsius": 600, "log10_per_second": {"r²SCAN+rVV10": 0.7, "HSE06-D3(BJ)": 1.0, "rev-vdW-DF2": 1.4, "RPBE": 1.6}, "spread_in_decades": 0.7}, {"celsius": 800, "log10_per_second": {"r²SCAN+rVV10": 3.1, "HSE06-D3(BJ)": 3.3, "rev-vdW-DF2": 3.6, "RPBE": 3.8}, "spread_in_decades": 0.5}, {"celsius": 1000, "log10_per_second": {"r²SCAN+rVV10": 4.7, "HSE06-D3(BJ)": 4.9, "rev-vdW-DF2": 5.2, "RPBE": 5.3}, "spread_in_decades": 0.5}]}]}, "notes": ["HSE06-D3(BJ)'s values are less sure, since the program warned of the surface before the step, the path's start, the saddle and the path's end (dispersion reference change)."], "states": {"about": "All of these are r²SCAN+rVV10's, unless a key names another method. An atom's number is its place in the cell, and a bonded neighbour is any atom within about 1.3 times the sum of the covalent radii, which at a saddle can be a mere contact. Energies count from the surface before the step, with any arriving gas far away. An imaginary wavenumber is from DFT's curvature along a direction that the optimiser's model gave, so its size is a lower limit. Stiff vibrations are the harmonic ones above 1300 cm⁻¹, of the atoms around the reacting bonds alone. Bader's charges are left out where their basins were doubtful, and on a slab with covalent bonds between like atoms, where their signs can mislead. Löwdin's are on another scale, and are too positive by the electrons that their orbitals miss, as their mean shows. A slab's gap and edges are those of the whole thin slab at its k-points, surface states and underside included, so they aren't the material's own. Those points omit Γ, so they can overstate even the slab's gap, and serve only to compare states. Where a molecule has no bound empty level, its LUMO is a state of its box. The dipole is the whole cell's, and is positive where its positive end is on top.", "in_order": [{"state": "the surface before the step", "is": "a minimum", "bonded_neighbours_Å": {"Si11": "Si12 2.34, Si23 2.39, Si27 2.39", "Si12": "Si24 2.33, Si28 2.33, Si11 2.34"}, "loewdin_charges_e": {"Si11": -0.12, "Si12": 0.24, "mean of all atoms": 0.04}, "gap_eV": {"r²SCAN+rVV10": 0.58, "HSE06-D3(BJ)": 0.96}, "band_edges_from_the_vacuum_eV": {"r²SCAN+rVV10": {"highest_filled": -5.34, "lowest_empty": -4.76}, "HSE06-D3(BJ)": {"highest_filled": -5.51, "lowest_empty": -4.55}}, "dipole_e_Å": -0.33}, {"state": "the arriving gas", "is": "a molecule of SbH₃", "lengths_Å": {"Sb145–H146": 1.71}, "stiff_vibrations_per_cm": [1952, 1958, 1958], "bonded_neighbours_Å": {"Sb145": "H148 1.71, H147 1.71, H146 1.71", "H146": "Sb145 1.71"}, "loewdin_charges_e": {"Sb145": 0.31, "H146": -0.06, "mean of all atoms": 0.04}, "homo_lumo_gap_eV": {"r²SCAN+rVV10": 6.06, "HSE06-D3(BJ)": 6.45}}, {"state": "the path's start", "is": "a minimum", "energy_eV": -0.96, "lengths_Å": {"Sb145–Si12": 2.62, "H146–Si11": 4.57, "Sb145–H146": 1.69}, "stiff_vibrations_per_cm": [1858, 2019, 2032], "bonded_neighbours_Å": {"Si11": "Si27 2.40, Si23 2.40, Si12 2.43", "Si12": "Si24 2.36, Si28 2.36, Si11 2.43, Sb145 2.62", "Sb145": "H146 1.69, H147 1.69, H148 1.71, Si12 2.62", "H146": "Sb145 1.69"}, "loewdin_charges_e": {"Si11": -0.18, "Si12": 0.06, "Sb145": 0.71, "H146": -0.01, "mean of all atoms": 0.04}, "gap_eV": {"r²SCAN+rVV10": 0.6, "HSE06-D3(BJ)": 0.98}, "dipole_e_Å": 0.19}, {"state": "the saddle", "is": "a saddle", "energy_eV": -0.45, "lengths_Å": {"Sb145–Si12": 2.6, "H146–Si11": 2.25, "Sb145–H146": 1.8}, "angles_deg": {"H146–Sb145–Si12": 84, "Sb145–H146–Si11": 111}, "imaginary_wavenumber_per_cm": 776, "stiff_vibrations_per_cm": [1478, 1869, 2006], "bonded_neighbours_Å": {"Si11": "Si23 2.38, Si27 2.38, Si12 2.43", "Si12": "Si24 2.35, Si28 2.35, Si11 2.43, Sb145 2.60", "Sb145": "H147 1.69, H148 1.71, H146 1.80, Si12 2.60", "H146": "Sb145 1.80"}, "loewdin_charges_e": {"Si11": -0.15, "Si12": 0.04, "Sb145": 0.59, "H146": 0.0, "mean of all atoms": 0.04}, "gap_eV": {"r²SCAN+rVV10": 0.59, "HSE06-D3(BJ)": 0.96}, "dipole_e_Å": 0.14}, {"state": "the path's end", "is": "a minimum", "energy_eV": -2.68, "lengths_Å": {"Sb145–Si12": 2.59, "H146–Si11": 1.49, "Sb145–H146": 4.04}, "stiff_vibrations_per_cm": [1857, 1909, 2163], "bonded_neighbours_Å": {"Si11": "H146 1.49, Si23 2.36, Si27 2.36, Si12 2.40", "Si12": "Si24 2.36, Si28 2.36, Si11 2.40, Sb145 2.59", "Sb145": "H147 1.72, H148 1.72, Si12 2.59", "H146": "Si11 1.49"}, "loewdin_charges_e": {"Si11": 0.18, "Si12": 0.02, "Sb145": 0.26, "H146": -0.04, "mean of all atoms": 0.04}, "gap_eV": {"r²SCAN+rVV10": 0.64, "HSE06-D3(BJ)": 1.02}, "dipole_e_Å": -0.2}]}, "structures": {"about": "Positions in Å of the reacting groups and the atoms that hold them, with the vacuum along +z. The slab is periodic in its plane, so two bonded atoms may be printed a cell apart. The minima and saddles are r²SCAN+rVV10's.", "the path's start": "Si11 8.30 7.68 15.33; Si12 10.66 7.69 14.76; Si23 7.81 5.89 13.81; Si24 11.40 5.68 13.75; Si27 7.81 9.48 13.81; Si28 11.40 9.70 13.76; Sb145 11.95 7.67 17.03; H146 11.68 6.44 18.15; H147 11.81 9.02 18.03; H148 13.65 7.60 16.85", "the saddle": "Si11 8.37 7.68 15.20; Si12 10.76 7.68 14.77; Si23 7.80 5.85 13.78; Si24 11.41 5.67 13.76; Si27 7.79 9.52 13.80; Si28 11.42 9.71 13.80; Sb145 10.90 7.40 17.36; H146 9.13 7.12 17.24; H147 10.89 8.95 18.05; H148 12.08 6.66 18.35", "the path's end": "Si11 8.49 7.68 15.00; Si12 10.89 7.68 14.98; Si23 7.80 5.80 13.75; Si24 11.41 5.72 13.78; Si27 7.80 9.57 13.76; Si28 11.42 9.66 13.79; Sb145 11.82 7.52 17.40; H146 7.92 7.68 16.38; H147 11.81 9.23 17.54; H148 13.42 7.56 16.76"}, "notes_on_the_results": {"doubts": ["Another proposed path, which might be lower, came to nothing in DFT. A fragment took another site first."]}, "run_times": ["relaxations with the learned potential PET-MAD and D3(BJ) (144 atoms): 34 s on 8 vCPUs (AMD EPYC).", "r²SCAN+rVV10 relaxation in our DFT code, with the learned potential PET-MAD choosing the steps, 2 runs (144 atoms): 44 to 51 s each on 16 vCPUs (AMD EPYC).", "r²SCAN+rVV10 single point in our DFT code, with a search for lower electronic states, 5 runs (144 to 148 atoms): 110 to 246 s each on 16 vCPUs (AMD EPYC, Intel Xeon).", "search for the step's paths with the learned potential PET-MAD and D3(BJ), 2 runs (148 to 162 atoms): 2,514 to 5,257 s each on 16 vCPUs (Intel Xeon).", "r²SCAN+rVV10 relaxation of a molecule in our DFT code, with the learned potential PET-MAD choosing the steps (4 atoms): 17 s on 8 vCPUs (AMD EPYC).", "r²SCAN+rVV10 single point of a molecule in our DFT code, with a search for lower electronic states (4 atoms): 16 s on 8 vCPUs (AMD EPYC).", "r²SCAN+rVV10 search for saddles and their ends in our DFT code, with the learned potential PET-MAD choosing the steps (148 atoms): 13,784 s on 16 vCPUs (AMD EPYC).", "rev-vdW-DF2 single point of a molecule in our DFT code, with a search for lower electronic states (4 atoms): 13 s on 8 vCPUs (AMD EPYC).", "RPBE single point of a molecule in our DFT code, with a search for lower electronic states (4 atoms): 8 s on 8 vCPUs (AMD EPYC).", "HSE06-D3(BJ) single point of a molecule in our DFT code, with a search for lower electronic states (4 atoms): 15 s on 8 vCPUs (AMD EPYC).", "rev-vdW-DF2 single point in our DFT code, with a search for lower electronic states (144 atoms): 54 s on 16 vCPUs (AMD EPYC).", "RPBE single point in our DFT code, with a search for lower electronic states (144 atoms): 43 s on 16 vCPUs (AMD EPYC).", "HSE06-D3(BJ) single point in our DFT code, with a search for lower electronic states (144 atoms): 22 s on one H200.", "rev-vdW-DF2 single points on 3 structures in our DFT code, with a search for lower electronic states (148 atoms): 318 s on 16 vCPUs (AMD EPYC).", "RPBE single points on 3 structures in our DFT code, with a search for lower electronic states (148 atoms): 219 s on 16 vCPUs (AMD EPYC).", "HSE06-D3(BJ) single points on 3 structures in our DFT code, with a search for lower electronic states (148 atoms): 66 s on one H200.", "r²SCAN+rVV10 force constants by finite differences in our DFT code, 4 runs (144 to 148 atoms): 332 to 961 s each on 16 vCPUs (AMD EPYC).", "r²SCAN+rVV10 force constants by finite differences in our DFT code (4 atoms): 52 s on 8 vCPUs (AMD EPYC)."]}